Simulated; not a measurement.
{"formula": "Li8SrCd4", "space_group": "I4/mmm", "property": "relaxed structure and formation energy", "method": {"name": "r²SCAN", "program": "dft", "known_error": "On alloys and other crystals with few anions or none in our tests, it missed measured formation enthalpies by 0.05 eV per atom and volumes by 1.5% on average. Its competing phases and elements may have used any of our builds. Put on one zero, their energies agreed within 0.13 meV per atom in nine of ten, but about one magnetic run in fifty ended in another state."}, "notes": ["A learned potential took the relaxation's first steps, and DFT finished it. No distortion of lower symmetry was looked for, except any that an order of spins or orbitals brings, so the crystal may be unstable against one.", "The hull is built from a list of measured and predicted phases of these elements, in the same method. Most of those were relaxed by a learned potential and then loosely by DFT, which in a few left the potential's cell as it was.", "The states at the Fermi level are averaged over about 0.1 eV.", "A label such as Li1 counts that element's sites, in the structure's order.", "The formation energy is relative to bcc Li, fcc Sr (ferromagnetic in r²SCAN, unlike the real metal; the moments lower that metal by about 8 meV per Sr atom) and hcp Cd.", "Our list of phases has no other structure of this formula, so none was compared."], "values": {"formation_energy_eV_per_atom": -0.191, "energy_above_hull_meV_per_atom": 14, "cohesive_energy_eV_per_atom": 1.63, "band_gap_eV": 0.0, "states_at_fermi_level_per_eV_per_atom": 0.44, "unenhanced_sommerfeld_coefficient_mJ_per_K2_per_mol_of_atoms": 1.03, "density_g_per_cm3": 3.48, "volume_Å3_per_atom": 21.78, "magnetic_order": "none", "dimensions_of_bonding": 3, "is_polar": false, "nearest_neighbours_Å": {"Cd–Cd": 2.84, "Li–Cd": 2.88, "Li–Li": 2.97, "Li–Sr": 3.51}, "neighbours": {"Li1": "5 Li (1 at 2.97, 2 at 3.07 and 2 at 3.09 Å), 4 Cd at 3.04 Å and 1 Sr at 3.51 Å", "Li2": "4 Cd at 2.88 Å, 6 Li (2 at 3.07, 2 at 3.09 and 2 at 3.26 Å) and 2 Sr at 3.66 Å [distorted icosahedron]", "Sr": "12 Li (4 at 3.51 and 8 at 3.66 Å) and 8 Cd at 3.80 Å", "Cd": "2 Cd at 2.84 Å, 8 Li (4 at 2.88 and 4 at 3.04 Å) and 2 Sr at 3.80 Å [icosahedron]"}, "lowest_mixture_of_other_formulas": [{"formula": "Li5Cd2", "space_group": "C2/m", "share_of_atoms": 0.538, "formation_energy_eV_per_atom": -0.187, "structure_is_from": "Alexandria"}, {"formula": "Li3Cd", "space_group": "I4/mmm", "share_of_atoms": 0.308, "formation_energy_eV_per_atom": -0.171, "structure_is_from": "the Materials Project"}, {"formula": "SrCd", "space_group": "Pm-3m", "share_of_atoms": 0.154, "formation_energy_eV_per_atom": -0.339, "structure_is_from": "the Materials Project"}], "energy_above_that_mixture_meV_per_atom": 14}, "structure": {"cell": {"a": 9.981, "c": 5.683}, "sites": [["Li", "8i", 0.3513, 0, 0], ["Li", "8j", 0.2692, 0.5, 0], ["Sr", "2a", 0, 0, 0], ["Cd", "8f", 0.25, 0.25, 0.25]], "relaxed_in": "r²SCAN", "before_relaxation": {"source": "a calculated one from the Alexandria database", "space_group": "I4/mmm", "cell": {"a": 9.899, "c": 5.811}, "sites": [["Li", "8i", 0.3518, 0, 0], ["Li", "8j", 0.2733, 0.5, 0], ["Sr", "2a", 0, 0, 0], ["Cd", "8f", 0.25, 0.25, 0.25]]}}, "notes_on_the_results": {"notes": ["The relaxed crystal is itself among the listed phases, one from Alexandria.", "No lower state came from starting with parallel spins."]}, "run_times": {"relaxation_and_ground_state": ["The learned potential PET-MAD, first guess at the structure, which DFT may not use (13 atoms): 12 s on 4 vCPUs (AMD EPYC).", "r²SCAN single point, 5 runs (13 atoms): from 6 s (108 k-points, light settings) to 15 s (32 k-points, spin-polarised) on 4 vCPUs (AMD EPYC), summing to 54 s.", "r²SCAN relaxation, 2 runs (13 atoms): 9 s (160 k-points, 5 steps) and 13 s (320 k-points, 4 steps) on 16 vCPUs (Intel Xeon).", "r²SCAN single point with band energies (13 atoms, 160 k-points, bands at 84 k-points): 6 s on 16 vCPUs (AMD EPYC).", "Together these used 12 vCPU-minutes."]}}